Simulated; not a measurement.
{"formula": "Fe3Cr2Sb(PO4)6", "space_group": "P1", "property": "band gap", "method": {"name": "HSE06, without phonons or spin–orbit coupling, but for the values that name the coupling", "program": "dft", "known_error": "In our tests on 44 magnetic insulators of 3d metals, HSE06 missed the measured gap, mostly an edge of absorption, by 0.7 eV on average, and was usually too wide."}, "notes": ["HSE06 can hold up moments and open a false gap in a compound that is really a metal, as many with one d electron or a mixed valence are.", "That is with the moments along c, and is only an estimate, since a magnet's band edges may be other states in the two methods.", "Coordinates of k are in the reciprocal axes of the conventional cell.", "The remaining notes are on the crystal's structure and ground state.", "r²SCAN+U can choose the wrong magnetic order, or give one to a crystal that really has none.", "With a U, an order of the d orbitals can distort a crystal far more than it really does."], "caution": "The crystal's structure or ground state is in some doubt; see the notes after the results.", "values": {"band_gap_eV": 1.75, "gap_type": "direct", "valence_top_at": "Γ", "conduction_bottom_at": "Γ", "least_direct_gap_eV": 1.75, "band_gap_with_spin_orbit_eV": 1.74, "sizes_of_the_largest_moments_within_atomic_spheres_μB": {"Fe": 4.06, "Cr": 3.24}}, "structure": {"cell": {"a": 8.466, "b": 8.482, "c": 8.594, "alpha": 91.69, "beta": 118.26, "gamma": 119.34}, "sites": [["Fe", "1a", 0, 0, 0], ["Fe", "1a", 0.0039, 0.4998, 0.5036], ["Fe", "1a", 0.585, 0.2127, 0.7972], ["Cr", "1a", 0.2854, 0.8624, 0.1448], ["Cr", "1a", 0.2937, 0.3571, 0.649], ["Sb", "1a", 0.5815, 0.7134, 0.2933], ["P", "1a", 0.0885, 0.3968, 0.8988], ["P", "1a", 0.0885, 0.9092, 0.6869], ["P", "1a", 0.5017, 0.3098, 0.4028], ["P", "1a", 0.5043, 0.8045, 0.616], ["P", "1a", 0.7826, 0.1067, 0.1861], ["P", "1a", 0.806, 0.6055, 0.1088], ["O", "1a", 0.1061, 0.7498, 0.6369], ["O", "1a", 0.107, 0.9185, 0.8724], ["O", "1a", 0.1185, 0.2468, 0.9691], ["O", "1a", 0.1284, 0.4163, 0.7414], ["O", "1a", 0.2628, 0.1075, 0.704], ["O", "1a", 0.2721, 0.6, 0.0686], ["O", "1a", 0.3216, 0.6059, 0.5902], ["O", "1a", 0.3267, 0.1188, 0.236], ["O", "1a", 0.4616, 0.3024, 0.5598], ["O", "1a", 0.4723, 0.7872, 0.4176], ["O", "1a", 0.4776, 0.4704, 0.3349], ["O", "1a", 0.483, 0.9663, 0.6505], ["O", "1a", 0.6009, 0.9387, 0.2105], ["O", "1a", 0.6287, 0.4475, 0.9179], ["O", "1a", 0.6505, 0.1552, 0.0307], ["O", "1a", 0.6784, 0.6722, 0.1436], ["O", "1a", 0.7193, 0.84, 0.763], ["O", "1a", 0.7237, 0.3559, 0.4707], ["O", "1a", 0.8689, 0.8743, 0.5258], ["O", "1a", 0.8763, 0.367, 0.8453], ["O", "1a", 0.8914, 0.0333, 0.1409], ["O", "1a", 0.9153, 0.5463, 0.2662], ["O", "1a", 0.9546, 0.2638, 0.3782], ["O", "1a", 0.985, 0.7729, 0.0955]], "relaxed_in": "r²SCAN+U (U = 2.5 eV on Fe and 1 eV on Cr)", "starting_structure": "a calculated one from the Materials Project"}, "ground_state": {"method": "r²SCAN+U", "program": "dft", "energy_above_hull_meV_per_atom": 91, "band_gap_eV": 0.52, "band_gap_with_spin_orbit_eV": 0.51, "magnetic_order": "ferrimagnetic"}, "notes_on_the_results": {"notes": ["Both edges belong to the minority spin.", "The conduction bands are as low at a point near k = (0.33, 0.33, −0.33), to within 0.01 eV.", "The gap with spin–orbit coupling is HSE06's, less the 0.01 eV that the coupling takes from the gap in r²SCAN+U on this structure.", "The remaining notes are on the crystal's structure and ground state.", "The crystal's relaxation began in space group R3 with 36 atoms in the primitive cell, and didn't keep that symmetry."]}, "run_times": {"this_property": ["HSE06 single point with band energies (36 atoms, 3×3×3 k-mesh, bands at 7 k-points, spin-polarised): 3.2 min on 32 vCPUs (Intel Xeon)."]}}